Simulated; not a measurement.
{"subject": "A step of wet etching: the Si–Si bond of SiF–Si at a corner of a ten-atom cage cut from silicon and capped with H, as on a (111) face, attacked in water by F⁻, with 3 further water molecules", "context": "The cluster is a free molecule that stands for one site of silicon, with no lattice to hold it. The etchant is met in ammonium fluoride and buffered HF. Clusters and etchants are crossed systematically, so this needn't be a workable etch, and one step's rate isn't a film's etch rate.", "cluster_smiles": "F[Si:1]12[SiH2][SiH]3[SiH2][SiH]([SiH2][SiH]([SiH2]3)[SiH2:2]1)[SiH2]2", "etchant_smiles": "[F-:3]", "numbered_atoms": "1 is the centre, 2 leaves it, and 3 or an atom like it attacks. Protons on N, O, S and halogens are free to move, so the names are of the starting forms.", "total_charge": -1, "method": {"search": "A learned potential (OrbMol-v2), with a correction for the solvent that we fitted to DFT, searched at random for the complexes, intermediates and saddles, with protons passing directly or by way of the other molecules. It kept only paths on which the named etchant breaks the named bond, though a water may bind the centre too, and which leave the cluster's other bonds whole. So an attack by another of the molecules, on another bond or on a capping group may be faster. Most of that search ran on a quicker network that we taught to copy the potential, which then refined the lowest. All structures are closed shells, so no path by way of radicals, or of the solid's own electrons and holes, was searched.", "structures_and_vibrations": "B3LYP-D4 in PySCF, in a C-PCM continuum of water with SMD's radii (but at least 2 Å for metals), then converged the lowest candidates, followed each saddle downhill to both its ends by relaxations in short steps, and gave the vibrations, by differences of its forces. Its basis is def2-SVP on H to F, and def2-TZVP on heavier atoms without the main groups' f functions, with diffuse functions on N, chalcogens and halogens. Every structure, vibration and energy here is from DFT or beyond. ", "energies": "Final energies are single points by PySCF, in the def2-TZVPD basis with density fitting, in SMD's continuum of water at 25 °C, with SMD18's radii for Br and I and at least 2 Å for each metal. Elements past Kr have def2's scalar-relativistic core potentials, and there is no other relativity, no spin–orbit coupling and no counterpoise correction. The second continuum is C-PCM, with 1.2 times the van der Waals radii (1.32 Å for H, and at least 2.4 Å for metals) and no surface tensions. The values in a vacuum are on the same structures. There most ions with two or more negative charges don't bind their last electrons, which only the basis holds in. CCSD(T) is a composite estimate of its basis limit in a vacuum, with ωB97M-V's solvation energy added: Hartree–Fock in quadruple zeta, MP2's correlation extrapolated from triple and quadruple zeta (both by PySCF), and Psi4's DLPNO-CCSD(T) less its local MP2 in triple zeta, with its normal cut-offs, but for a tight one on pairs and looser ones on triples. The bases are jun-cc-pV(n+d)Z for H, B to F and Al to Cl, cc-pwCVnZ for the d block, and aug-cc-pwCVnZ less its highest diffuse shell for the heavier p block, with core potentials from Cu on. The d block's outer cores and the heavier p block's d shells are correlated, and other cores are frozen. On 14 small reactions of ours, the local approximation was 0.014 eV (0.6% of their mean size) from canonical CCSD(T) on average, and at most 0.04 eV (3%), and bound every complex a little too weakly.", "charges_and_bond_orders": "Charges, Wiberg's bond orders (both in intrinsic atomic orbitals) and frontier levels are ωB97M-V's in SMD. Atoms are numbered by their lines in that point's own structure, and angles are in degrees.", "free_energies": "A free energy adds to each method's energy the zero-point and thermal terms of a rigid rotor and harmonic oscillator, with Grimme's free-rotor entropy for soft modes, at 1 mol/L. Each state is the lowest arrangement that was found for it, with no symmetry number or entropy of conformers, so values are for one bond. Changes of conformer and of hydrogen bonds, the moves of protons away from an intermediate's centre or within the reactants' and products' complexes, and a metal's uptake of water are all taken to be fast.", "barriers_and_rates": "The barrier is the largest rise in free energy along the path, from the separate reactants, their complex, or any intermediate that is reached before that rise's top. B3LYP-D4, with estimated thermal terms, judges which minima off the path are so reached. But where such a minimum seemed deep enough to raise the barrier, and its way in lay within about 30 kJ/mol of that top, ωB97M-V at 25 °C settles it for all methods. Every method's barrier is along the path that is lowest by ωB97M-V, which needn't be its own lowest. Rates are Eyring's, with no tunnelling or recrossing. The continuum is that of pure water at 25 °C at every temperature, which is a rough stand-in for a hot or concentrated bath, and its own entropy is counted in the energy. Bringing molecules together costs a gas's entropy here, so a barrier from the separate reactants probably grows too fast with temperature, by roughly 15 kJ/mol in 100 K, and these rates give no reliable activation energy."}, "known_errors": "These calculations missed their check against measurements, in every method. On 31 measured rates of molecules in water, ωB97M-V's barriers are 13 kJ/mol (17%) off on average, which is over a hundredfold in rate. It orders 49 of 53 clearly different pairs of molecules' rates rightly, but its differences are about as far off as the measured ones are large. Against 19 etch rates of Si, Ge and their compounds, each taken as one site's barrier, it's 27 kJ/mol (30%) off, and orders only 16 of 21 clear pairs rightly, so it doesn't predict selectivities. Its 22 activation energies are 30 kJ/mol (51%) too low on average. No molecule tested an oxidation, fluoride's attack on Si, or any bond of Si or Ge but Si–O, and nothing tested HfO₂, ZrO₂, a low-k film or any III–V compound but AlN. For Si–Si and Si–H bonds, ωB97M-V's barriers are 4 kJ/mol (5%) off on average against five etch rates of silicon, in baths with no oxidant. In our own tests, three new searches in place of the one, with an earlier and less thorough way of following them up, moved 102 barriers by 4 kJ/mol (6%) on average, 13 of them by over 10, and by at most 26. Converging and vibrating the structures again in a triple-zeta basis on every atom moved 21 smaller cases' barriers by 1.2 kJ/mol (1.4%) on average, and by at most 4. The forces leave out the grid's response. Adding it, on a finer grid, moved 34 structures' free energies by 0.3 kJ/mol on average (0.4% of a typical barrier), and by at most 3.", "separate_reactants": {"about": "The zero of every level is the cluster alone at 1 mol/L, and the etchant together with its waters at 1 mol/L, each in the continuum.", "cluster": {"centre": "Si2", "centre's_charge": 0.58, "centre's_neighbours": [{"atoms": "Si2–Si10", "group": "SiH₂(Si), which leaves", "length_ang": 2.349, "bond_order": 0.96, "charge": 0.2}, {"atoms": "Si2–F1", "group": "F", "length_ang": 1.654, "bond_order": 0.59, "charge": -0.59, "hydrogen_bonds_accepted": 0, "angle_from_the_leaving_atom": 108}, {"atoms": "Si2–Si3", "group": "SiH₂(Si)", "length_ang": 2.35, "bond_order": 0.96, "charge": 0.2, "angle_from_the_leaving_atom": 110}, {"atoms": "Si2–Si11", "group": "SiH₂(Si)", "length_ang": 2.35, "bond_order": 0.96, "charge": 0.2, "angle_from_the_leaving_atom": 110}], "highest_filled_eV": -9.364, "lowest_empty_eV": -0.008}, "etchant_with_its_waters": {"molecules": "F⁻ + 3 H₂O", "highest_filled_eV": -11.043, "imaginary_modes_counted_as_real_per_cm": ["44i"]}}, "mechanism": "associative: the centre takes a new group, and the bond breaks afterwards", "lowest_path_found": [{"point": "saddle 1", "what": "Between the two ends of its descents, Si2–F12 forms.", "unstable_mode_per_cm": "101i", "that_mode_mostly_changes": ["Si2–F12"], "free_energy_at_25_C_kJ_per_mol": {"ωB97M-V": 30.1, "PBE0-D3(BJ)": 39.3, "r²SCAN-D4": 31.5, "LC-ωPBE-D3(BJ)": 40.1, "ωB97M-V in C-PCM": 35.6}, "energy_without_thermal_terms_by_ωB97M-V_kJ_per_mol": -28.7, "centre": "Si2", "centre's_charge": 0.69, "centre's_neighbours": [{"atoms": "Si2–Si10", "group": "SiH₂(Si), which leaves", "length_ang": 2.347, "bond_order": 0.95, "charge": 0.2}, {"atoms": "Si2–F1", "group": "F", "length_ang": 1.659, "bond_order": 0.58, "charge": -0.59, "hydrogen_bonds_accepted": 0, "angle_from_the_leaving_atom": 117}, {"atoms": "Si2–Si3", "group": "SiH₂(Si)", "length_ang": 2.347, "bond_order": 0.95, "charge": 0.2, "angle_from_the_leaving_atom": 120}, {"atoms": "Si2–Si11", "group": "SiH₂(Si)", "length_ang": 2.408, "bond_order": 0.87, "charge": 0.12, "angle_from_the_leaving_atom": 100}, {"atoms": "Si2–F12", "group": "F", "length_ang": 2.222, "bond_order": 0.17, "charge": -0.63, "hydrogen_bonds_accepted": 3, "angle_from_the_leaving_atom": 84}], "other_imaginary_modes_counted_as_real_per_cm": ["34i"]}, {"point": "intermediate 1", "what": "an adduct", "molecules": "Si₁₀H₁₅F₂⁻ + 3 H₂O", "free_energy_at_25_C_kJ_per_mol": {"ωB97M-V": 22.4, "PBE0-D3(BJ)": 30.7, "r²SCAN-D4": 23.1, "LC-ωPBE-D3(BJ)": 38.2, "ωB97M-V in C-PCM": 21.0}, "energy_without_thermal_terms_by_ωB97M-V_kJ_per_mol": -47.1, "centre": "Si2", "centre's_charge": 0.83, "centre's_neighbours": [{"atoms": "Si2–Si10", "group": "SiH₂(Si), which leaves", "length_ang": 2.357, "bond_order": 0.92, "charge": 0.16}, {"atoms": "Si2–F1", "group": "F", "length_ang": 1.679, "bond_order": 0.55, "charge": -0.61, "hydrogen_bonds_accepted": 0, "angle_from_the_leaving_atom": 120}, {"atoms": "Si2–Si3", "group": "SiH₂(Si)", "length_ang": 2.477, "bond_order": 0.78, "charge": 0.05, "angle_from_the_leaving_atom": 94}, {"atoms": "Si2–Si11", "group": "SiH₂(Si)", "length_ang": 2.358, "bond_order": 0.93, "charge": 0.16, "angle_from_the_leaving_atom": 121}, {"atoms": "Si2–F12", "group": "F", "length_ang": 1.834, "bond_order": 0.35, "charge": -0.62, "hydrogen_bonds_accepted": 2, "angle_from_the_leaving_atom": 90}]}, {"point": "held point 1", "what": "No clearly lower saddle was found for this part, in which Si2–Si10 breaks. So B3LYP-D4 held that bond at a series of lengths, and relaxed each structure from its neighbour, starting from an arrangement that the learned potential had searched for. This is that scan's highest point.", "scan's_lengths_ang": [2.4, 2.54, 2.69, 2.85, 3.01, 3.17, 3.33, 3.49, 3.65, 3.81, 3.98], "scan's_B3LYP-D4_energies_above_a_minimum_with_the_bond_whole_kJ_per_mol": [18.6, 16.0, 18.7, 20.4, 24.5, 28.7, 33.0, 37.9, 43.6, 51.4, 53.7], "free_energy_at_25_C_kJ_per_mol": {"ωB97M-V": 59.0, "PBE0-D3(BJ)": 74.0, "r²SCAN-D4": 67.1, "LC-ωPBE-D3(BJ)": 90.4, "ωB97M-V in C-PCM": 56.5}, "energy_without_thermal_terms_by_ωB97M-V_kJ_per_mol": -0.8, "centre": "Si2", "centre's_charge": 1.15, "centre's_neighbours": [{"atoms": "Si2–Si10", "group": "SiH₂(Si), which leaves", "length_ang": 3.975, "bond_order": 0.05, "charge": -0.34}, {"atoms": "Si2–F1", "group": "F", "length_ang": 1.644, "bond_order": 0.59, "charge": -0.59, "hydrogen_bonds_accepted": 0, "angle_from_the_leaving_atom": 163}, {"atoms": "Si2–Si3", "group": "SiH₂(Si)", "length_ang": 2.354, "bond_order": 0.94, "charge": 0.17, "angle_from_the_leaving_atom": 71}, {"atoms": "Si2–Si11", "group": "SiH₂(Si)", "length_ang": 2.35, "bond_order": 0.94, "charge": 0.17, "angle_from_the_leaving_atom": 69}, {"atoms": "Si2–F12", "group": "F", "length_ang": 1.635, "bond_order": 0.62, "charge": -0.57, "hydrogen_bonds_accepted": 0, "angle_from_the_leaving_atom": 95}]}, {"point": "intermediate 2", "what": "an intermediate with the bond broken and a new group on the centre", "molecules": "Si₁₀H₁₅F₂⁻ + 3 H₂O", "free_energy_at_25_C_kJ_per_mol": {"ωB97M-V": 55.3, "PBE0-D3(BJ)": 67.5, "r²SCAN-D4": 62.5, "LC-ωPBE-D3(BJ)": 84.9, "ωB97M-V in C-PCM": 53.5}, "energy_without_thermal_terms_by_ωB97M-V_kJ_per_mol": -8.7, "centre": "Si2", "centre's_charge": 1.14, "centre's_neighbours": [{"atoms": "Si2–Si10", "group": "SiH₂(Si), which leaves", "length_ang": 3.784, "bond_order": 0.04, "charge": -0.27}, {"atoms": "Si2–F1", "group": "F", "length_ang": 1.641, "bond_order": 0.6, "charge": -0.58, "hydrogen_bonds_accepted": 1, "angle_from_the_leaving_atom": 75}, {"atoms": "Si2–Si3", "group": "SiH₂(Si)", "length_ang": 2.357, "bond_order": 0.94, "charge": 0.18, "angle_from_the_leaving_atom": 79}, {"atoms": "Si2–Si11", "group": "SiH₂(Si)", "length_ang": 2.358, "bond_order": 0.94, "charge": 0.18, "angle_from_the_leaving_atom": 76}, {"atoms": "Si2–F12", "group": "F", "length_ang": 1.646, "bond_order": 0.59, "charge": -0.59, "hydrogen_bonds_accepted": 0, "angle_from_the_leaving_atom": 175}]}, {"point": "held point 2", "what": "No lower saddle was found for this part, in which Si2–O13 forms. In its place this is the structure relaxed with Si2–O13 held apart, from which DFT falls to the bonded side when it's let go.", "force_left_on_that_bond_eV_per_ang": 0.02, "free_energy_at_25_C_kJ_per_mol": {"ωB97M-V": 69.8, "PBE0-D3(BJ)": 86.9, "r²SCAN-D4": 78.5, "LC-ωPBE-D3(BJ)": 103.5, "ωB97M-V in C-PCM": 66.4}, "energy_without_thermal_terms_by_ωB97M-V_kJ_per_mol": 10.9, "centre": "Si2", "centre's_charge": 1.17, "centre's_neighbours": [{"atoms": "Si2–Si10", "group": "SiH₂(Si), which leaves", "length_ang": 4.569, "bond_order": 0, "charge": -0.32}, {"atoms": "Si2–F1", "group": "F", "length_ang": 1.629, "bond_order": 0.63, "charge": -0.58, "hydrogen_bonds_accepted": 0, "angle_from_the_leaving_atom": 112}, {"atoms": "Si2–Si3", "group": "SiH₂(Si)", "length_ang": 2.352, "bond_order": 0.94, "charge": 0.17, "angle_from_the_leaving_atom": 65}, {"atoms": "Si2–Si11", "group": "SiH₂(Si)", "length_ang": 2.352, "bond_order": 0.94, "charge": 0.17, "angle_from_the_leaving_atom": 65}, {"atoms": "Si2–F12", "group": "F", "length_ang": 1.643, "bond_order": 0.6, "charge": -0.59, "hydrogen_bonds_accepted": 0, "angle_from_the_leaving_atom": 147}, {"atoms": "Si2–O13", "group": "OH₂", "length_ang": 3.369, "bond_order": 0, "charge": -0.77, "hydrogen_bonds_accepted": 1, "angle_from_the_leaving_atom": 46}]}, {"point": "intermediate 3", "what": "an intermediate with the bond broken and a new group on the centre", "molecules": "Si₁₀H₁₇OF₂⁻ + 2 H₂O", "free_energy_at_25_C_kJ_per_mol": {"ωB97M-V": 59.3, "PBE0-D3(BJ)": 77.9, "r²SCAN-D4": 64.2, "LC-ωPBE-D3(BJ)": 90.2, "ωB97M-V in C-PCM": 51.8}, "energy_without_thermal_terms_by_ωB97M-V_kJ_per_mol": -10.7, "centre": "Si2", "centre's_charge": 1.16, "centre's_neighbours": [{"atoms": "Si2–Si10", "group": "SiH₂(Si), which leaves", "length_ang": 4.301, "bond_order": 0, "charge": -0.3}, {"atoms": "Si2–F1", "group": "F", "length_ang": 1.665, "bond_order": 0.57, "charge": -0.58, "hydrogen_bonds_accepted": 1, "angle_from_the_leaving_atom": 129}, {"atoms": "Si2–Si3", "group": "SiH₂(Si)", "length_ang": 2.348, "bond_order": 0.93, "charge": 0.17, "angle_from_the_leaving_atom": 72}, {"atoms": "Si2–Si11", "group": "SiH₂(Si)", "length_ang": 2.349, "bond_order": 0.92, "charge": 0.15, "angle_from_the_leaving_atom": 74}, {"atoms": "Si2–F12", "group": "F", "length_ang": 1.726, "bond_order": 0.48, "charge": -0.64, "hydrogen_bonds_accepted": 0, "angle_from_the_leaving_atom": 140}, {"atoms": "Si2–O13", "group": "OH₂", "length_ang": 1.977, "bond_order": 0.37, "charge": -0.73, "hydrogen_bonds_accepted": 0, "angle_from_the_leaving_atom": 45}]}, {"point": "saddle 2", "what": "Between the two ends of its descents, H31 moves from O13 to Si10.", "unstable_mode_per_cm": "868i", "that_mode_mostly_changes": ["O13–H31", "Si10–H31"], "free_energy_at_25_C_kJ_per_mol": {"ωB97M-V": 60.9, "PBE0-D3(BJ)": 75.6, "r²SCAN-D4": 57.0, "LC-ωPBE-D3(BJ)": 86.3, "ωB97M-V in C-PCM": 52.9}, "energy_without_thermal_terms_by_ωB97M-V_kJ_per_mol": 0.2, "centre": "Si2", "centre's_charge": 1.19, "centre's_neighbours": [{"atoms": "Si2–Si10", "group": "SiH₂(Si), which leaves", "length_ang": 4.224, "bond_order": 0, "charge": -0.15}, {"atoms": "Si2–F1", "group": "F", "length_ang": 1.675, "bond_order": 0.56, "charge": -0.58, "hydrogen_bonds_accepted": 1, "angle_from_the_leaving_atom": 129}, {"atoms": "Si2–Si3", "group": "SiH₂(Si)", "length_ang": 2.352, "bond_order": 0.92, "charge": 0.16, "angle_from_the_leaving_atom": 73}, {"atoms": "Si2–Si11", "group": "SiH₂(Si)", "length_ang": 2.352, "bond_order": 0.91, "charge": 0.14, "angle_from_the_leaving_atom": 77}, {"atoms": "Si2–F12", "group": "F", "length_ang": 1.749, "bond_order": 0.45, "charge": -0.65, "hydrogen_bonds_accepted": 0, "angle_from_the_leaving_atom": 142}, {"atoms": "Si2–O13", "group": "OH₂", "length_ang": 1.873, "bond_order": 0.44, "charge": -0.79, "hydrogen_bonds_accepted": 0, "angle_from_the_leaving_atom": 42}], "other_changing_bonds": [{"atoms": "Si10–H31", "length_ang": 1.904, "bond_order": 0.46}, {"atoms": "O13–H31", "length_ang": 1.184, "bond_order": 0.45}]}, {"point": "the products' complex", "molecules": "Si₁₀H₁₇OF₂⁻ + 2 H₂O", "free_energy_at_25_C_kJ_per_mol": {"ωB97M-V": -74.0, "PBE0-D3(BJ)": -38.3, "r²SCAN-D4": -60.5, "LC-ωPBE-D3(BJ)": -49.1, "ωB97M-V in C-PCM": -77.9}, "energy_without_thermal_terms_by_ωB97M-V_kJ_per_mol": -140.1, "centre": "Si2", "centre's_charge": 1.22, "centre's_neighbours": [{"atoms": "Si2–Si10", "group": "SiH₃(Si), which leaves", "length_ang": 4.703, "bond_order": 0, "charge": 0.4}, {"atoms": "Si2–F1", "group": "F", "length_ang": 1.748, "bond_order": 0.46, "charge": -0.66, "hydrogen_bonds_accepted": 0}, {"atoms": "Si2–Si3", "group": "SiH₂(Si)", "length_ang": 2.358, "bond_order": 0.89, "charge": 0.13}, {"atoms": "Si2–Si11", "group": "SiH₂(Si)", "length_ang": 2.358, "bond_order": 0.9, "charge": 0.15}, {"atoms": "Si2–F12", "group": "F", "length_ang": 1.794, "bond_order": 0.4, "charge": -0.64, "hydrogen_bonds_accepted": 1}, {"atoms": "Si2–O13", "group": "OH", "length_ang": 1.706, "bond_order": 0.68, "charge": -0.87, "hydrogen_bonds_accepted": 1}]}], "barrier": {"at_25_C_kJ_per_mol": {"ωB97M-V": 69.8, "PBE0-D3(BJ)": 86.9, "r²SCAN-D4": 78.5, "LC-ωPBE-D3(BJ)": 103.5, "ωB97M-V in C-PCM": 66.4}, "range_over_the_methods_kJ_per_mol": 37.1, "that_range_as_percent_of_ωB97M-V's_barrier": 53, "by_ωB97M-V_it_runs": "from the separate reactants to held point 2", "its_parts_by_ωB97M-V_kJ_per_mol": {"energy_in_a_vacuum": -85.8, "the_continuum": 96.7, "zero_point_energy": 3.0, "thermal_enthalpy": 0.6, "minus_T_times_entropy": 55.3}, "the_same_rise_by_the_structures'_B3LYP-D4_kJ_per_mol": 103.4}, "rates": [{"celsius": 25, "barrier_by_ωB97M-V_kJ_per_mol": 69.8, "log10_of_the_rate_per_second_with_1_mol_per_L_of_etchant": {"ωB97M-V": 0.6, "PBE0-D3(BJ)": -2.4, "r²SCAN-D4": -1.0, "LC-ωPBE-D3(BJ)": -5.3, "ωB97M-V in C-PCM": 1.2}, "log10_of_the_dilute_rate_constant_from_the_separate_reactants_by_ωB97M-V_L_per_mol_s": 0.6}, {"celsius": 80, "barrier_by_ωB97M-V_kJ_per_mol": 80.1, "log10_of_the_rate_per_second_with_1_mol_per_L_of_etchant": {"ωB97M-V": 1.0, "PBE0-D3(BJ)": -1.5, "r²SCAN-D4": -0.3, "LC-ωPBE-D3(BJ)": -4.0, "ωB97M-V in C-PCM": 1.5}}], "no_reactants'_complex": "By ωB97M-V at 25 °C, the lowest that was found lies above both the separate reactants and a saddle or held point that leads on from it, so it's left out, and the path starts from the separate reactants.", "another_path": {"mechanism": "associative: the centre takes a new group, and the bond breaks afterwards", "points": ["saddle 1", "intermediate 1", {"point": "saddle 3", "what": "Between the two ends of its descents, Si2–O13 forms and Si2–Si10 breaks.", "unstable_mode_per_cm": "72i", "that_mode_mostly_changes": ["Si2–O13"], "free_energy_at_25_C_kJ_per_mol": {"ωB97M-V": 72.6, "PBE0-D3(BJ)": 90.8, "r²SCAN-D4": 81.7, "LC-ωPBE-D3(BJ)": 106.4, "ωB97M-V in C-PCM": 69.5}, "energy_without_thermal_terms_by_ωB97M-V_kJ_per_mol": 7.2, "centre": "Si2", "centre's_charge": 1.16, "centre's_neighbours": [{"atoms": "Si2–Si10", "group": "SiH₂(Si), which leaves", "length_ang": 4.347, "bond_order": 0, "charge": -0.33}, {"atoms": "Si2–F1", "group": "F", "length_ang": 1.629, "bond_order": 0.63, "charge": -0.58, "hydrogen_bonds_accepted": 0, "angle_from_the_leaving_atom": 117}, {"atoms": "Si2–Si3", "group": "SiH₂(Si)", "length_ang": 2.35, "bond_order": 0.94, "charge": 0.17, "angle_from_the_leaving_atom": 64}, {"atoms": "Si2–Si11", "group": "SiH₂(Si)", "length_ang": 2.352, "bond_order": 0.94, "charge": 0.18, "angle_from_the_leaving_atom": 67}, {"atoms": "Si2–F12", "group": "F", "length_ang": 1.649, "bond_order": 0.58, "charge": -0.6, "hydrogen_bonds_accepted": 0, "angle_from_the_leaving_atom": 143}, {"atoms": "Si2–O13", "group": "OH₂", "length_ang": 3.18, "bond_order": 0.04, "charge": -0.83, "hydrogen_bonds_accepted": 0, "angle_from_the_leaving_atom": 50}]}, "intermediate 3", "saddle 2", "the products' complex"], "barrier_at_25_C_kJ_per_mol": {"ωB97M-V": 72.6, "PBE0-D3(BJ)": 90.8, "r²SCAN-D4": 81.7, "LC-ωPBE-D3(BJ)": 106.4, "ωB97M-V in C-PCM": 69.5}}, "net_reaction": {"about": "That bond's reaction with the neutral reagent, between separate molecules in the continuum with no explicit water, each at 1 mol/L but for water, which is pure. Against eight measured equilibria, ωB97M-V's net reactions are 28 kJ/mol (109%) too favourable for the four in which HF replaces a borate's OH, and 6 (47%) off on average for the rest. Against the NBS tables (Wagman et al., J. Phys. Chem. Ref. Data 11, Suppl. 2, 1982), ωB97M-V in SMD hydrates a lone HF 14 kJ/mol (43%) too weakly, and a water 4 kJ/mol (16%) too strongly, which by itself makes the side with HF too high.", "smiles": "F + F[Si]12[SiH2][SiH]3[SiH2][SiH]([SiH2][SiH]([SiH2]3)[SiH2]1)[SiH2]2 >> F[Si]1(F)[SiH2][SiH]2[SiH2][SiH]([SiH3])[SiH2][SiH]([SiH2]2)[SiH2]1", "free_energy_at_25_C_kJ_per_mol": {"ωB97M-V": -88.4, "PBE0-D3(BJ)": -65.6, "r²SCAN-D4": -85.0, "LC-ωPBE-D3(BJ)": -69.6, "CCSD(T)": -80.1, "ωB97M-V in C-PCM": -88.0}, "energy_without_thermal_terms_by_ωB97M-V_kJ_per_mol": -114.7}, "starts_in_the_search": 9859, "doubts": ["Some of these results are doubtful; see the notes after them."], "series": ["A bond at a corner of a ten-atom cage cut from silicon and capped with H, as on a (111) face, in which what changes is the centre's groups", "Si–Si bonds of a centre with F in cages cut from silicon, in which what changes is the site", "SiF–Si at a corner of a ten-atom cage cut from silicon and capped with H, as on a (111) face with each etchant"], "structures_ang": {"the separate cluster": ["F 1.876 -2.134 2.765", "Si 1.092 -1.247 1.609", "Si -1.159 -1.917 1.536", "Si -2.263 -0.641 -0.101", "Si -1.252 -1.003 -2.188", "Si 1.004 -0.361 -2.099", "Si 1.149 1.914 -1.541", "Si 0.135 2.288 0.543", "Si -2.117 1.635 0.453", "Si 1.247 1.026 2.183", "Si 2.115 -1.638 -0.469", "H -1.791 -1.705 2.868", "H -1.241 -3.365 1.202", "H -3.694 -1.060 -0.152", "H -1.957 -0.202 -3.227", "H -1.356 -2.441 -2.560", "H 1.651 -0.600 -3.421", "H 0.465 2.729 -2.583", "H 2.577 2.332 -1.489", "H 0.230 3.733 0.900", "H -2.766 1.877 1.772", "H -2.832 2.444 -0.571", "H 0.624 1.248 3.517", "H 2.680 1.425 2.260", "H 2.031 -3.086 -0.804", "H 3.552 -1.252 -0.402"], "saddle 1": ["F 1.010 -1.424 2.612", "Si 0.512 -0.718 1.196", "Si 1.575 1.278 0.569", "Si 1.117 1.766 -1.686", "Si 2.248 0.231 -3.050", "Si 1.499 -1.924 -2.513", "Si -0.763 -2.033 -3.116", "Si -1.962 -0.547 -1.754", "Si -1.187 1.638 -2.103", "Si -1.684 -1.166 0.499", "Si 1.710 -2.273 -0.198", "F -0.490 0.571 2.703", "O -1.996 2.612 1.922", "O -1.968 -0.841 4.400", "O 1.231 1.557 4.471", "H 1.226 2.464 1.395", "H 3.049 1.074 0.690", "H 1.591 3.151 -1.980", "H 1.995 0.531 -4.488", "H 3.715 0.350 -2.815", "H 2.276 -2.936 -3.289", "H -0.941 -1.676 -4.552", "H -1.291 -3.413 -2.923", "H -3.415 -0.611 -2.090", "H -1.912 2.576 -1.197", "H -1.475 2.063 -3.502", "H -1.905 -2.639 0.588", "H -2.747 -0.512 1.306", "H 3.172 -2.245 0.114", "H 1.266 -3.676 0.072", "H -1.429 1.844 2.176", "H -1.971 2.629 0.954", "H -1.433 -0.315 3.758", "H -2.835 -0.930 3.978", "H 1.619 2.337 4.049", "H 0.594 1.205 3.803"], "intermediate 1": ["F -1.930 2.315 1.580", "Si -1.053 1.230 0.644", "Si 0.867 2.764 0.954", "Si 2.938 2.223 -0.029", "Si 3.648 0.135 0.762", "Si 1.868 -1.368 0.507", "Si 1.322 -1.584 -1.763", "Si 0.860 0.517 -2.695", "Si 2.668 1.965 -2.342", "Si -1.065 1.437 -1.704", "Si 0.005 -0.587 1.710", "F -2.625 0.289 0.559", "O -2.827 -2.148 -0.647", "O -3.920 -0.807 2.762", "O -3.596 -3.404 1.686", "H 0.552 4.144 0.453", "H 1.178 2.971 2.408", "H 4.000 3.242 0.236", "H 4.849 -0.346 0.021", "H 4.017 0.210 2.205", "H 2.256 -2.708 1.041", "H 2.438 -2.239 -2.502", "H 0.124 -2.465 -1.903", "H 0.617 0.356 -4.160", "H 2.375 3.273 -2.994", "H 3.905 1.421 -2.972", "H -2.253 0.819 -2.363", "H -1.091 2.887 -2.065", "H -0.886 -1.757 1.960", "H 0.500 -0.141 3.047", "H -2.716 -1.248 -0.273", "H -1.944 -2.401 -0.957", "H -3.862 -1.746 2.481", "H -3.478 -0.329 2.033", "H -4.426 -3.873 1.515", "H -3.318 -3.046 0.807"], "held point 1": ["F 3.166 -0.601 1.906", "Si 1.724 -0.943 1.194", "Si 0.161 0.064 2.638", "Si -0.090 2.340 2.089", "Si 1.791 3.032 0.866", "Si 1.795 2.022 -1.253", "Si -0.209 2.542 -2.352", "Si -2.032 1.668 -1.168", "Si -2.049 2.802 0.882", "Si -1.747 -0.634 -0.719", "Si 2.069 -0.309 -1.042", "F 1.675 -2.572 1.322", "O -0.464 -3.564 -2.768", "O -1.495 -3.402 1.249", "O 0.358 -4.678 -0.347", "H -1.119 -0.677 2.728", "H 0.810 0.003 3.984", "H -0.106 3.088 3.383", "H 3.039 2.692 1.607", "H 1.756 4.513 0.699", "H 2.965 2.535 -2.027", "H -0.145 1.972 -3.730", "H -0.276 4.026 -2.504", "H -3.254 2.127 -1.913", "H -2.147 4.286 0.743", "H -3.208 2.376 1.720", "H -3.220 -0.910 -0.439", "H -1.745 -1.107 -2.172", "H 3.500 -0.638 -1.319", "H 1.236 -1.075 -1.998", "H -0.154 -3.952 -1.917", "H -0.859 -2.711 -2.515", "H -1.176 -3.275 2.156", "H -1.420 -2.510 0.834", "H 1.183 -4.240 -0.082", "H -0.314 -4.290 0.265"], "intermediate 2": ["F -0.265 3.284 0.245", "Si -1.009 2.205 -0.745", "Si -2.943 1.365 0.308", "Si -3.336 -0.903 -0.175", "Si -2.459 -1.380 -2.298", "Si -0.116 -1.313 -2.233", "Si 0.679 -2.780 -0.581", "Si -0.116 -2.126 1.525", "Si -2.444 -2.370 1.428", "Si 0.526 0.102 2.001", "Si 0.608 0.892 -1.850", "F -1.575 3.223 -1.908", "O 3.866 -0.525 1.165", "O 4.549 1.940 -0.047", "O 2.434 2.878 1.435", "H -4.090 2.159 -0.226", "H -2.856 1.629 1.767", "H -4.820 -1.067 -0.232", "H -2.904 -2.734 -2.732", "H -2.972 -0.396 -3.294", "H 0.414 -1.713 -3.571", "H 2.169 -2.773 -0.632", "H 0.240 -4.158 -0.954", "H 0.401 -3.131 2.509", "H -2.919 -3.743 1.076", "H -3.059 -2.032 2.745", "H -0.528 0.363 3.066", "H -0.307 0.634 0.824", "H 0.862 1.550 -3.164", "H 1.873 0.921 -1.075", "H 2.975 -0.285 1.500", "H 4.174 0.293 0.716", "H 3.814 2.381 0.447", "H 5.361 2.324 0.317", "H 1.708 3.280 0.929", "H 2.061 2.006 1.714"], "held point 2": ["F 2.938 2.700 0.741", "Si 1.438 2.151 1.060", "Si 1.415 0.406 2.636", "Si -0.846 -0.012 3.175", "Si -2.263 1.616 2.247", "Si -2.126 1.560 -0.098", "Si -2.834 -0.565 -0.801", "Si -1.501 -2.278 0.085", "Si -1.598 -2.103 2.421", "Si 0.723 -2.017 -0.669", "Si 0.048 2.106 -0.837", "F 0.824 3.407 1.923", "O 3.267 0.098 -0.887", "O 3.064 0.667 -3.622", "O 0.613 -0.664 -4.161", "H 2.095 0.957 3.845", "H 2.147 -0.802 2.190", "H -0.956 0.057 4.663", "H -1.963 2.973 2.780", "H -3.663 1.281 2.638", "H -3.045 2.601 -0.649", "H -4.272 -0.686 -0.412", "H -2.796 -0.599 -2.293", "H -2.235 -3.549 -0.238", "H -0.757 -3.161 3.057", "H -2.980 -2.282 2.959", "H 0.401 -2.439 -2.109", "H 1.208 -3.390 -0.213", "H 0.038 3.506 -1.354", "H 0.543 1.209 -1.903", "H 2.473 -0.489 -0.733", "H 4.020 -0.428 -0.575", "H 2.223 0.217 -3.851", "H 3.186 0.471 -2.666", "H 0.636 -1.236 -4.943", "H 0.537 -1.284 -3.408"], "intermediate 3": ["F 3.172 -0.025 -1.572", "Si 1.691 -0.374 -0.896", "Si 0.061 -1.390 -2.246", "Si -1.461 -2.622 -0.937", "Si -0.602 -3.075 1.199", "Si -0.257 -1.071 2.372", "Si -2.317 0.042 2.535", "Si -3.248 0.559 0.444", "Si -3.500 -1.491 -0.669", "Si -1.870 2.036 -0.784", "Si 1.393 0.261 1.346", "F 2.263 -1.926 -0.406", "O 1.190 1.407 -1.593", "O 4.868 1.752 -0.170", "O 2.715 3.375 -0.650", "H 0.783 -2.367 -3.116", "H -0.672 -0.460 -3.148", "H -1.723 -3.922 -1.627", "H 0.638 -3.896 1.134", "H -1.615 -3.879 1.944", "H 0.208 -1.407 3.752", "H -3.229 -0.822 3.344", "H -2.108 1.287 3.335", "H -4.652 1.002 0.754", "H -4.095 -1.280 -2.023", "H -4.431 -2.407 0.056", "H -2.140 3.275 0.061", "H -2.869 2.323 -1.897", "H 1.072 1.702 1.538", "H 2.678 -0.003 2.061", "H 0.211 1.629 -1.356", "H 1.742 2.175 -1.249", "H 4.513 1.023 -0.711", "H 5.697 2.008 -0.602", "H 3.543 2.887 -0.416", "H 2.350 3.676 0.196"], "saddle 2": ["F 2.915 0.581 -1.935", "Si 1.585 -0.028 -1.119", "Si -0.009 -1.263 -2.330", "Si -1.171 -2.779 -0.952", "Si 0.001 -3.235 1.027", "Si 0.232 -1.280 2.303", "Si -1.908 -0.436 2.769", "Si -3.142 0.063 0.837", "Si -3.285 -1.939 -0.377", "Si -2.163 1.796 -0.435", "Si 1.568 0.320 1.207", "F 2.465 -1.516 -0.860", "O 0.717 1.580 -1.529", "O 4.442 2.587 -0.706", "O 1.978 3.795 -0.597", "H 0.726 -2.076 -3.344", "H -0.998 -0.435 -3.076", "H -1.361 -4.060 -1.699", "H 1.325 -3.857 0.745", "H -0.783 -4.227 1.821", "H 0.879 -1.637 3.602", "H -2.630 -1.443 3.603", "H -1.757 0.783 3.620", "H -4.536 0.344 1.318", "H -4.070 -1.732 -1.630", "H -4.008 -2.985 0.407", "H -2.410 2.963 0.498", "H -3.267 2.019 -1.448", "H 1.113 1.680 1.614", "H 2.958 0.154 1.727", "H -0.390 1.639 -1.114", "H 1.161 2.410 -1.195", "H 5.088 3.014 -1.290", "H 4.097 1.831 -1.219", "H 2.909 3.465 -0.576", "H 1.730 3.905 0.334"], "the products' complex": ["F 0.803 0.786 2.868", "Si 1.138 -0.447 1.677", "Si -1.138 -0.914 1.268", "Si -1.611 -1.053 -1.038", "Si 0.313 -1.083 -2.382", "Si 1.633 0.817 -1.981", "Si 0.370 2.669 -2.678", "Si -1.705 2.806 -1.590", "Si -2.883 0.781 -1.761", "Si -1.375 3.394 0.652", "Si 2.362 0.983 0.257", "F 1.548 -1.743 0.506", "O 1.948 -1.381 2.852", "O 1.077 -3.953 3.338", "O 0.737 -4.354 0.565", "H -2.088 0.059 1.883", "H -1.481 -2.249 1.846", "H -2.416 -2.279 -1.326", "H -0.135 -1.025 -3.806", "H 1.087 -2.343 -2.231", "H 2.821 0.762 -2.889", "H 1.124 3.935 -2.447", "H 0.126 2.565 -4.146", "H -2.516 3.887 -2.226", "H -3.270 0.589 -3.189", "H -4.146 0.889 -0.975", "H -0.454 2.433 1.301", "H -2.659 3.396 1.403", "H 3.788 0.532 0.241", "H 2.386 2.423 0.649", "H 0.227 -3.857 3.795", "H 0.789 -4.379 1.545", "H 1.975 -0.936 3.713", "H -0.775 4.752 0.746", "H 1.386 -3.026 3.187", "H 1.010 -3.435 0.374"], "saddle 3": ["F 2.496 3.023 0.128", "Si 1.025 2.358 0.345", "Si 1.034 0.503 1.788", "Si -1.221 0.067 2.336", "Si -2.662 1.742 1.535", "Si -2.548 1.853 -0.810", "Si -3.279 -0.220 -1.635", "Si -1.919 -1.969 -0.872", "Si -2.014 -1.964 1.469", "Si 0.289 -1.488 -1.542", "Si -0.390 2.490 -1.528", "F 0.345 3.494 1.328", "O 2.794 0.716 -1.725", "O 4.594 -0.385 0.133", "O 3.326 -2.836 0.247", "H 1.717 0.988 3.025", "H 1.759 -0.686 1.294", "H -1.310 0.047 3.827", "H -2.390 3.062 2.166", "H -4.054 1.352 1.904", "H -3.485 2.922 -1.270", "H -4.713 -0.358 -1.238", "H -3.261 -0.163 -3.128", "H -2.595 -3.240 -1.306", "H -1.184 -3.074 2.023", "H -3.393 -2.158 2.008", "H 0.135 -1.950 -2.988", "H 0.900 -2.793 -1.015", "H -0.442 3.946 -1.860", "H 0.079 1.760 -2.727", "H 3.434 0.365 -1.066", "H 1.998 0.135 -1.624", "H 4.491 0.027 1.004", "H 4.166 -1.270 0.219", "H 3.805 -3.535 -0.224", "H 2.472 -2.761 -0.223"]}, "notes_on_the_results": {"doubts": ["The highest point of the climb is held point 2, and no saddle, so the barrier is only a rough one.", "The structures' own method gives a barrier 34 kJ/mol higher, so ωB97M-V's own saddle may lie elsewhere."]}, "run_times": ["search by a learned potential (OrbMol-v2) plus a model of solvation (36 atoms): 722 s on 32 vCPUs (AMD EPYC).", "convergence of saddles, with the descents to their ends, by B3LYP-D4 in C-PCM water, in PySCF, 5 runs (36 atoms): 1,589 to 3,280 s each on 16 vCPUs (AMD EPYC, Intel Xeon).", "relaxation of the lowest candidates by B3LYP-D4 in C-PCM water, in PySCF, 7 runs (26 to 36 atoms): 123 to 1,415 s each on 16 vCPUs (AMD EPYC, Intel Xeon).", "vibrations by B3LYP-D4 in C-PCM water, in PySCF, 24 runs (26 to 36 atoms): 731 to 1,626 s each on 32 vCPUs (AMD EPYC, Intel Xeon).", "def2-TZVPD single points in PySCF, in four functionals in SMD water, and in ωB97M-V also in C-PCM and a vacuum, 15 runs (26 to 36 atoms): 487 to 2,811 s each on 8 vCPUs (AMD EPYC, Intel Xeon).", "search by a learned potential (OrbMol-v2) plus a model of solvation, 6 runs (10 to 36 atoms): 38 to 1,372 s each on 16 vCPUs (AMD EPYC, Intel Xeon).", "relaxed scan of a bond by B3LYP-D4 in C-PCM water, in PySCF, 2 runs (36 atoms): 1,497 to 3,961 s each on 16 vCPUs (Intel Xeon).", "relaxation of the lowest candidates by B3LYP-D4 in C-PCM water, in PySCF, 2 runs (2 to 10 atoms): 12 to 149 s each on 4 vCPUs (AMD EPYC, Intel Xeon).", "vibrations by B3LYP-D4 in C-PCM water, in PySCF, 2 runs (2 to 10 atoms): 7 to 75 s each on 4 vCPUs (AMD EPYC, Intel Xeon).", "search by a learned potential (OrbMol-v2) plus a model of solvation (2 atoms): 11 s on 4 vCPUs (AMD EPYC).", "def2-TZVPD single points in PySCF, in four functionals in SMD water, and in ωB97M-V also in C-PCM and a vacuum, 2 runs (2 to 10 atoms): 11 to 136 s each on 4 vCPUs (AMD EPYC, Intel Xeon)."]}